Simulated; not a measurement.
{"material": "amorphous SiO₂/largely crystalline HfO₂ with an oxide layer of 50% Ca and 50% Y", "family": "dipole layers between amorphous silica and largely crystalline hafnia", "design": {"dopant": "Ca", "codopant": "Y", "share": 50}, "added_cations_1e14_per_cm2": {"Ca": 3.63, "Y": 3.63}, "method": "Learned potentials made this structure. NEP89 quenched the two films, and PET-MAD relaxed them, and then, with every mass set to 25 u, melted the middle of the stack at 5000 K, held it at 3200 K for 4.5 ps, cooled it to 1400 K in 9 ps and then to 100 K, and relaxed it. r²SCAN at 500 eV (PAW, Γ point, dipole correction) then relaxed it for up to 12 steps, towards 0.12 eV/Å. Atoms tagged 0 stayed where the potentials put them, and those tagged 2 moved as one body. The undoped stacks' and crystalline oxides' values were calculated beforehand in the DFT code, with the same PAW files. A threshold shift is the vacuum step of a blank, which is the same stack with a layer of HfO₂, less this stack's.", "check_against_measurements": "This method missed its check: for six elements, differences between mean shifts were 0.32 V off, where 0.25 was allowed and predicting no change gives 0.44. That supports a large change's direction, and not its size. The other quantities are unchecked. No measured shift was compared for Ca. Measured with Y alone, in other stacks: −0.14 V for 0.1 nm of its oxide, and −0.22 V for 0.7 nm (Zheng et al., IEEE Transactions on Electron Devices, 2022).", "limits": "There is no silicon channel, gate metal or fixed charge, and the layer was put at the interface by hand. The potentials have no explicit long-range electrostatics. PET-MAD's energies favour large dipoles more than r²SCAN's do, so it probably exaggerates differences between layers. The slab's free faces can set its gap. The melt's height is fixed by an assumed volume for each oxide, which the added thickness mostly repeats.", "note": "This is one small glass. Its step scatters from glass to glass by 0.6 to 1.2 V, depending on the layer, so only the mean of many is a prediction. A state's shares are as the DFT code divides it among the atoms, and another division would give other shares.", "zero_of_the_shifts": "The blank only adds HfO₂ to HfO₂, which should shift nothing, yet its vacuum step lies 0.26 ± 0.05 V from that of the stack with no layer, for an unknown cause. So the zero of these shifts is unsure by about that much, and those from the blank were mostly more negative than the measured ones.", "threshold_shift_of_all_cells_V": {"mean": -0.735, "standard_error": 0.08, "cells": 128, "mean_from_the_stack_with_no_layer": -0.47}, "r2SCAN": {"vacuum_step_hafnia_less_silica_eV": -1.743, "slab_gap_eV": 3.708, "highest_filled_state_shares": {"Si": 0.05, "O": 0.94, "Hf": 0.0, "Ca": 0.01, "Y": 0.0}, "lowest_empty_state_shares": {"Si": 0.0, "O": 0.43, "Hf": 0.55, "Ca": 0.01, "Y": 0.01}, "threshold_shift_V": 0.127, "largest_force_left_eV_per_angstrom": 0.078, "dopants": {"Ca": {"effective_coordination_number": 4.45, "oxygen_bond_angstrom": 2.322, "share_of_its_oxygens_on_Si": 0.56, "share_of_its_oxygens_on_Hf": 0.44}, "Y": {"effective_coordination_number": 4.99, "oxygen_bond_angstrom": 2.25, "share_of_its_oxygens_on_Si": 0.5, "share_of_its_oxygens_on_Hf": 0.45}}, "Si_O_Si_bridges": 42, "oxygens_on_one_Si": 12, "O_O_bonds": 0}, "structure_from_the_learned_potentials": {"cell_angstrom": [10.5, 10.5, 29.0], "elements": "Si O Si O O O O O O Si O O O O Si Si O Si O Si O O O O Si O Si Si O O Si O O Si Si Si O O O Si O Si O O O Si Si Si Si O O O O O O O O O O O Si Si O O Si O O Si O O O O Hf O O O O O O O O O O O Hf Hf Hf O Hf O O O O O Hf Hf O O Hf O Hf O O O Hf O O O O Hf Hf O O Hf O O O O Hf Hf O O Hf Hf O O Hf O O Hf O O O Hf Hf O O O Hf O Hf O Hf O Ca Ca O Ca O Y Y O Y O O Y O O O O O Ca", "tags": "111010101100101011100001100001100000100110101101111001101110001000011100111121222112111212221112212122221211222122212111211211122111122112212222111111111111111111", "positions_angstrom": [[5.201, 0.915, 12.75], [0.154, 0.816, 10.441], [0.004, 10.224, 14.651], [9.895, 1.526, 6.259], [8.483, 3.888, 14.743], [2.95, 8.216, 5.537], [6.151, 2.273, 12.47], [3.954, 6.67, 8.961], [10.315, 3.897, 13.001], [0.432, 2.598, 13.772], [7.539, 0.433, 5.49], [5.524, 9.154, 5.462], [0.809, 3.037, 15.284], [8.316, 4.594, 7.902], [6.662, 9.124, 10.994], [4.426, 3.384, 8.784], [5.686, 4.809, 12.049], [7.233, 4.547, 9.102], [2.085, 2.545, 10.411], [0.412, 2.685, 6.802], [1.203, 8.597, 7.448], [1.874, 0.763, 8.426], [1.94, 2.366, 6.385], [7.418, 5.918, 9.983], [8.168, 6.418, 11.347], [10.326, 4.081, 6.237], [7.068, 9.426, 5.932], [8.041, 10.284, 8.531], [0.317, 2.795, 8.43], [5.584, 8.376, 10.066], [2.742, 2.488, 11.88], [9.375, 7.399, 7.482], [2.1, 6.208, 7.031], [9.219, 7.242, 5.865], [4.06, 9.236, 6.191], [2.875, 1.327, 7.236], [1.633, 1.895, 12.963], [3.12, 4.274, 8.456], [8.546, 5.795, 5.54], [9.236, 4.927, 13.753], [5.952, 10.081, 12.137], [1.636, 7.568, 6.258], [7.588, 7.928, 11.646], [5.764, 4.244, 8.431], [7.3, 3.428, 10.312], [6.001, 3.423, 11.303], [8.265, 1.59, 6.367], [4.157, 8.308, 9.248], [0.704, 6.827, 10.628], [4.704, 3.037, 10.357], [7.601, 10.08, 10.065], [0.289, 7.352, 5.332], [3.415, 0.221, 6.192], [9.766, 6.292, 11.092], [3.052, 8.879, 10.202], [9.588, 9.929, 8.196], [8.111, 5.525, 12.718], [9.211, 9.52, 15.304], [9.97, 1.245, 14.111], [7.849, 1.303, 7.946], [10.303, 8.498, 8.245], [2.657, 5.803, 8.506], [1.45, 5.864, 9.578], [7.112, 9.356, 7.564], [8.732, 4.411, 6.358], [4.313, 8.902, 7.742], [8.168, 8.371, 5.33], [0.996, 1.716, 9.47], [1.695, 6.986, 11.914], [0.226, 8.192, 9.814], [4.19, 2.051, 7.882], [7.878, 3.098, 5.866], [5.303, 7.045, 15.853], [2.163, 3.397, 17.874], [0.681, 6.193, 19.925], [9.941, 8.579, 18.053], [0.687, 4.258, 23.669], [4.1, 0.656, 20.034], [4.188, 4.259, 23.669], [0.688, 9.508, 23.669], [9.44, 1.849, 21.66], [2.548, 0.799, 17.904], [9.146, 3.525, 18.121], [7.688, 9.507, 23.668], [9.51, 1.998, 19.537], [4.115, 4.48, 18.046], [6.055, 7.251, 19.548], [4.189, 9.507, 23.669], [2.659, 7.134, 19.56], [5.939, 9.825, 21.849], [5.936, 1.852, 21.66], [9.439, 9.824, 21.848], [7.589, 8.47, 20.05], [6.788, 8.1, 15.223], [0.654, 4.764, 18.434], [2.437, 8.357, 23.24], [4.185, 7.067, 23.607], [2.409, 5.859, 18.011], [9.439, 3.108, 23.242], [0.637, 3.308, 19.863], [4.189, 5.692, 22.139], [7.69, 4.258, 23.67], [7.691, 7.066, 23.61], [4.19, 1.818, 23.616], [9.092, 7.389, 19.422], [2.438, 4.576, 21.851], [4.418, 8.412, 19.6], [1.033, 0.016, 15.918], [9.439, 4.572, 21.847], [5.939, 3.107, 23.242], [9.439, 8.356, 23.24], [7.682, 1.252, 19.944], [0.688, 7.066, 23.613], [4.19, 0.445, 22.144], [2.432, 7.103, 21.655], [4.223, 5.875, 20.046], [0.689, 1.817, 23.615], [0.785, 9.342, 13.56], [7.585, 5.043, 17.86], [0.687, 10.114, 17.902], [2.44, 1.855, 21.661], [5.57, 0.618, 17.917], [5.812, 1.89, 19.445], [2.438, 3.109, 23.244], [4.417, 3.701, 16.237], [2.142, 8.801, 18.559], [2.373, 2.08, 19.53], [5.94, 4.575, 21.851], [5.939, 7.1, 21.657], [4.015, 9.873, 18.281], [7.671, 5.743, 19.921], [6.24, 3.648, 18.446], [4.084, 3.136, 19.584], [7.69, 0.442, 22.142], [0.688, 5.694, 22.139], [0.681, 0.652, 19.897], [5.21, 6.221, 17.793], [7.688, 1.816, 23.611], [0.69, 0.444, 22.142], [7.512, 7.196, 17.927], [7.691, 5.691, 22.14], [9.442, 7.1, 21.657], [5.938, 8.357, 23.239], [2.44, 9.828, 21.852], [6.35, 10.319, 15.824], [1.433, 7.27, 14.104], [7.203, 1.894, 15.92], [1.466, 9.838, 11.367], [9.935, 6.2, 14.528], [8.717, 7.518, 16.014], [6.225, 3.383, 14.884], [3.127, 3.92, 12.496], [3.852, 5.875, 12.276], [6.84, 5.415, 16.003], [3.784, 1.191, 11.988], [9.23, 2.284, 16.141], [9.606, 5.916, 17.698], [9.69, 0.964, 17.841], [5.011, 0.963, 14.346], [4.583, 8.787, 16.67], [3.961, 6.656, 14.332], [2.76, 2.106, 15.932]]}, "structure_after_r2SCAN": {"cell_angstrom": [10.5, 10.5, 29.0], "elements": "Si O Si O O O O O O Si O O O O Si Si O Si O Si O O O O Si O Si Si O O Si O O Si Si Si O O O Si O Si O O O Si Si Si Si O O O O O O O O O O O Si Si O O Si O O Si O O O O Hf O O O O O O O O O O O Hf Hf Hf O Hf O O O O O Hf Hf O O Hf O Hf O O O Hf O O O O Hf Hf O O Hf O O O O Hf Hf O O Hf Hf O O Hf O O Hf O O O Hf Hf O O O Hf O Hf O Hf O Ca Ca O Ca O Y Y O Y O O Y O O O O O Ca", "tags": "111010101100101011100001100001100000100110101101111001101110001000011100111121222112111212221112212122221211222122212111211211122111122112212222111111111111111111", "positions_angstrom": [[4.934, 0.704, 12.531], [0.124, 0.788, 10.407], [-0.52, 9.906, 14.188], [9.895, 1.526, 6.259], [8.068, 3.663, 14.42], [2.95, 8.216, 5.537], [5.965, 2.004, 12.308], [3.954, 6.67, 8.961], [9.991, 3.632, 12.707], [0.041, 2.288, 13.45], [7.539, 0.433, 5.49], [5.524, 9.154, 5.462], [0.266, 2.68, 15.0], [8.316, 4.594, 7.902], [6.647, 9.078, 10.924], [4.426, 3.384, 8.784], [5.57, 4.537, 12.294], [7.218, 4.522, 9.093], [1.951, 2.626, 10.411], [0.412, 2.685, 6.802], [1.203, 8.597, 7.448], [1.874, 0.763, 8.426], [1.94, 2.366, 6.385], [7.284, 5.919, 9.928], [8.109, 6.404, 11.24], [10.326, 4.081, 6.237], [7.068, 9.426, 5.932], [8.041, 10.284, 8.531], [0.317, 2.795, 8.43], [5.622, 8.334, 9.957], [2.566, 2.289, 11.85], [9.375, 7.399, 7.482], [2.1, 6.208, 7.031], [9.219, 7.242, 5.865], [4.06, 9.236, 6.191], [2.875, 1.327, 7.236], [1.423, 1.642, 12.867], [3.12, 4.274, 8.456], [8.546, 5.795, 5.54], [8.971, 4.672, 13.547], [5.807, 9.906, 12.07], [1.636, 7.568, 6.258], [7.622, 7.929, 11.56], [5.764, 4.244, 8.431], [7.246, 3.421, 10.341], [5.942, 3.313, 11.315], [8.265, 1.59, 6.367], [4.164, 8.293, 9.236], [0.624, 6.731, 10.561], [4.621, 3.096, 10.362], [7.568, 10.108, 10.06], [0.289, 7.352, 5.332], [3.415, 0.221, 6.192], [9.677, 6.173, 10.93], [3.058, 8.815, 10.21], [9.588, 9.929, 8.196], [7.959, 5.494, 12.561], [8.644, 9.269, 14.811], [9.552, 0.939, 13.595], [7.849, 1.303, 7.946], [10.303, 8.498, 8.245], [2.657, 5.803, 8.506], [1.408, 5.804, 9.515], [7.112, 9.356, 7.564], [8.732, 4.411, 6.358], [4.313, 8.902, 7.742], [8.168, 8.371, 5.33], [0.958, 1.705, 9.451], [1.605, 6.777, 11.846], [0.206, 8.146, 9.805], [4.19, 2.051, 7.882], [7.878, 3.098, 5.866], [4.852, 6.768, 15.52], [1.563, 3.081, 17.455], [0.02, 5.835, 19.462], [9.298, 8.241, 17.576], [-0.006, 3.912, 23.191], [3.426, 0.315, 19.574], [3.495, 3.912, 23.191], [-0.005, 9.161, 23.192], [8.747, 1.503, 21.182], [1.891, 0.474, 17.457], [8.515, 3.177, 17.658], [6.995, 9.16, 23.191], [8.835, 1.646, 19.058], [3.463, 4.165, 17.637], [5.391, 6.935, 19.086], [3.496, 9.161, 23.191], [1.978, 6.803, 19.083], [5.246, 9.478, 21.372], [5.244, 1.505, 21.182], [8.746, 9.478, 21.371], [6.922, 8.161, 19.564], [6.299, 7.839, 14.848], [0.002, 4.411, 17.965], [1.745, 8.01, 22.762], [3.492, 6.721, 23.129], [1.742, 5.551, 17.525], [8.746, 2.761, 22.764], [-0.03, 2.959, 19.393], [3.496, 5.346, 21.661], [6.998, 3.911, 23.192], [6.998, 6.719, 23.132], [3.497, 1.471, 23.138], [8.425, 7.061, 18.956], [1.745, 4.23, 21.373], [3.737, 8.073, 19.154], [0.451, -0.308, 15.498], [8.746, 4.225, 21.369], [5.246, 2.76, 22.765], [8.746, 8.01, 22.763], [7.01, 0.898, 19.477], [-0.004, 6.719, 23.136], [3.497, 0.099, 21.666], [1.74, 6.756, 21.178], [3.514, 5.528, 19.575], [-0.004, 1.47, 23.137], [0.337, 8.998, 13.19], [6.973, 4.693, 17.428], [0.044, 9.798, 17.453], [1.747, 1.508, 21.183], [4.871, 0.347, 17.447], [5.153, 1.573, 18.984], [1.746, 2.762, 22.766], [3.828, 3.416, 15.849], [1.491, 8.457, 18.051], [1.72, 1.754, 19.069], [5.247, 4.228, 21.373], [5.246, 6.754, 21.18], [3.353, 9.551, 17.848], [6.99, 5.428, 19.462], [5.616, 3.316, 18.034], [3.436, 2.798, 19.159], [6.997, 0.096, 21.664], [-0.005, 5.348, 21.662], [0.01, 0.302, 19.429], [4.596, 5.883, 17.394], [6.996, 1.469, 23.134], [-0.003, 0.098, 21.665], [6.865, 6.878, 17.452], [6.998, 5.345, 21.662], [8.749, 6.753, 21.18], [5.246, 8.011, 22.762], [1.747, 9.482, 21.374], [5.832, 10.059, 15.481], [1.173, 7.046, 14.001], [6.638, 1.649, 15.496], [1.399, 9.738, 11.271], [9.718, 5.87, 14.391], [8.226, 7.242, 15.603], [5.641, 3.198, 14.497], [3.069, 3.579, 12.649], [3.613, 5.556, 12.106], [6.249, 5.103, 15.588], [3.571, 0.982, 11.667], [8.662, 1.908, 15.664], [8.942, 5.595, 17.309], [9.011, 0.597, 17.386], [4.487, 0.761, 14.065], [4.032, 8.477, 16.289], [3.523, 6.384, 14.055], [2.286, 1.775, 15.485]]}, "run_times": ["melt and quench of 2 cells with the learned potential PET-MAD, 64 runs (162 atoms): 2,284 to 5,014 s each on 4 vCPUs (AMD EPYC, Intel Xeon).", "r²SCAN relaxation, 128 runs (162 atoms): 101 to 951 s each on 16 vCPUs (AMD EPYC, Intel Xeon).", "HSE06 single point, 4 runs (162 atoms): 421 to 576 s each on 16 vCPUs (AMD EPYC)."]}